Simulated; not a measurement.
{"formula": "Bi3ScS6", "space_group": "R-3", "property": "vacancy", "of": {"defect": "Bi vacancy", "charge": 0}, "method": {"name": "r²SCAN+rVV10 supercell, relaxed in a fixed cell", "program": "dft", "known_error": "In 25 pure metals the vacancy's energy was 0.3 eV from the measured one on average and up to 1.1 eV off, and five vacancies other than O's in compounds with a gap were 0.2 to 1.1 eV too low; no alloy or metallic compound was checked, and of magnetic compounds only two oxides, whose O vacancies were 0.3 and 0.9 eV too high."}, "notes": ["It is in a supercell of 60 atoms that repeats every 11.7 Å.", "In the compound the chemical potential of Bi is at most its element's, and wherever it is lower, the vacancy costs less by as much.", "Only the neutral defect was calculated, though in a crystal with a gap a charged one may cost less.", "The values leave out spin–orbit coupling.", "The remaining notes are on the crystal's structure and ground state.", "Without spin–orbit coupling, the gap in r²SCAN+rVV10 of a compound of Pb, Bi or Po can be far wider than the real one, as it is in PbTe and Bi₂Te₃.", "With spin–orbit coupling a gap in r²SCAN+rVV10 is usually too narrow, so it needn't be nearer the real one than the gap without."], "values": {"formation_energy_with_its_atom_put_in_its_element_eV": 3.34, "the_same_with_no_atom_moved_eV": 5.1, "element_as": "rhombohedral Bi (space group R-3m)", "change_of_net_moment_muB": 0.8}, "structure": {"cell": {"a": 11.742, "c": 13.084}, "sites": [["Bi", "18f", 0.0562, 0.2656, 0.1986], ["Sc", "3a", 0, 0, 0], ["Sc", "3b", 0, 0, 0.5], ["S", "18f", 0.0297, 0.1985, 0.3957], ["S", "18f", 0.0323, 0.1896, 0.8828]], "relaxed_in": "r²SCAN+rVV10", "starting_structure": "a calculated one from the Alexandria database"}, "ground_state": {"method": "r²SCAN+rVV10", "program": "dft", "energy_above_hull_meV_per_atom": 62, "magnetic_order": "none"}, "notes_on_the_results": {"notes": ["Relaxing moves the nearest atoms: 6 S by between 0.66 Å inwards and 0.79 Å outwards. The distances that shorten by 0.4 Å or more, to under 3.6 Å, are 1 S–S from 3.57 to 2.07 Å and 1 S–S from 4.20 to 3.53 Å.", "The crystal's gap in r²SCAN+rVV10 is 1.93 eV, and the vacancy leaves 1.0 empty states about 0.2 eV above the valence band.", "A learned potential (PET-OMat) gave DFT its first guess. It also pushed the atoms around this vacancy to look for other minima, and the lowest that it reached in that way led DFT to the form that counts. Such a search can miss a still lower one. Eight further starting structures for DFT had a new bond between two of the vacancy's anions, or one anion moved into the empty site. Those gave no clearly lower form. Also relaxed: the same site from a starting structure with an anion in the empty site, 0.12 eV higher (its largest move is S's 1.84 Å and its shortest new contact is S–S at 2.00 Å); the same site from a starting structure with bonded anions, 0.26 eV higher (its largest move is S's 1.81 Å and its shortest new contact is S–S at 2.00 Å); the same site from a starting structure with bonded anions, 0.34 eV higher (its largest move is S's 2.01 Å and its shortest new contact is S–S at 2.00 Å); the same site from a starting structure with an anion in the empty site, 0.51 eV higher; the same site from a starting structure with bonded anions, 0.56 eV higher; the same site from its first guess, 1.25 eV higher."]}, "run_times": {"this_property": ["The learned potential PET-OMat, relaxations of a supercell with a vacancy (59 atoms, 1 defect position): 33 s on 16 vCPUs (Intel Xeon).", "r²SCAN+rVV10 relaxation in a fixed cell, 21 runs (9 k-points): from 40 s (59 atoms, 6 steps) to 2.1 min (59 atoms, 25 steps) on 16 vCPUs (AMD EPYC), summing to 30 min.", "r²SCAN+rVV10 single point, 26 runs: from 13 s (20 atoms, 36 k-points) to 82 s (59 atoms, 9 k-points, spin-polarised) on 16 vCPUs (AMD EPYC), summing to 22 min.", "r²SCAN+rVV10 single point (20 atoms, 27 k-points): 10 s on 4 vCPUs (AMD EPYC).", "Together these used 14 vCPU-hours.", "Its runs, timed or not, include those on the perfect crystal, but not any shared ones behind its element's energy."]}}